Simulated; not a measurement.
{"formula": "Ca4CuGa3", "space_group": "Pmm2", "property": "relaxed structure and formation energy", "method": {"name": "r²SCAN", "program": "dft", "known_error": "On alloys and other crystals with few anions or none in our tests, it missed measured formation enthalpies by 0.05 eV per atom and volumes by 1.5% on average. Its competing phases and elements may have used any of our builds. Put on one zero, their energies agreed within 0.13 meV per atom in nine of ten, but about one magnetic run in fifty ended in another state."}, "notes": ["A learned potential took the relaxation's first steps, and DFT finished it. No distortion of lower symmetry was looked for, except any that an order of spins or orbitals brings, so the crystal may be unstable against one.", "The hull is built from a list of measured and predicted phases of these elements, in the same method. Most of those were relaxed by a learned potential and then loosely by DFT, which in a few left the potential's cell as it was.", "In our tests the cohesive energies of 22 transition metals missed by 0.4 eV per atom on average, and a compound carries its elements' errors in proportion.", "The states at the Fermi level are averaged over about 0.1 eV.", "A label such as Ca1 counts that element's sites, in the structure's order.", "The formation energy is relative to fcc Ca, fcc Cu and α-Ga.", "Our list of phases has no other structure of this formula, so none was compared."], "values": {"formation_energy_eV_per_atom": -0.415, "energy_above_hull_meV_per_atom": 28, "cohesive_energy_eV_per_atom": 3.01, "band_gap_eV": 0.0, "states_at_fermi_level_per_eV_per_atom": 0.56, "unenhanced_sommerfeld_coefficient_mJ_per_K2_per_mol_of_atoms": 1.33, "density_g_per_cm3": 3.51, "volume_Å3_per_atom": 25.61, "magnetic_order": "none", "dimensions_of_bonding": 3, "is_polar": true, "nearest_neighbours_Å": {"Cu–Ga": 2.46, "Ga–Ga": 2.66, "Ca–Cu": 3.01, "Ca–Ga": 3.08}, "neighbours": {"Ca1": "6 Ga (4 at 3.13 and 2 at 3.19 Å), 1 Cu at 3.46 Å and 6 Ca (4 at 3.85 and 2 at 3.90 Å)", "Ca2": "7 Ga (4 at 3.13, 2 at 3.19 and 1 at 3.39 Å) and 6 Ca (4 at 3.86 and 2 at 3.90 Å)", "Ca3": "2 Cu at 3.01 Å, 5 Ga (4 at 3.17 and 1 at 3.26 Å) and 6 Ca (4 at 3.86 and 2 at 3.88 Å)", "Ca4": "3 Ga (2 at 3.08 and 1 at 3.24 Å), 4 Cu at 3.20 Å and 6 Ca (4 at 3.85 and 2 at 3.88 Å)", "Cu": "2 Ga at 2.46 Å (123° apart) and 7 Ca (2 at 3.01, 4 at 3.20 and 1 at 3.46 Å)", "Ga1": "2 Cu at 2.46 Å (123° apart) and 7 Ca (2 at 3.08, 4 at 3.17 and 1 at 3.39 Å)", "Ga2 and Ga3": "2 Ga at 2.66 Å (109° apart) and 7 Ca at 3.13 to 3.26 Å"}, "lowest_mixture_of_other_formulas": [{"formula": "Ca8Ga7", "space_group": "P2_13", "share_of_atoms": 0.642, "formation_energy_eV_per_atom": -0.519, "structure_is_by_analogy": true}, {"formula": "Ca2Cu2Ga", "space_group": "Immm", "share_of_atoms": 0.312, "formation_energy_eV_per_atom": -0.297, "structure_is_from": "the Materials Project"}, {"formula": "Ca28Ga11", "space_group": "Imm2", "share_of_atoms": 0.045, "formation_energy_eV_per_atom": -0.362, "structure_is_from": "the Materials Project"}], "energy_above_that_mixture_meV_per_atom": 28}, "structure": {"cell": {"a": 4.203, "b": 4.323, "c": 11.278}, "sites": [["Ca", "1a", 0, 0, 0], ["Ca", "1b", 0, 0.5, 0.2882], ["Ca", "1c", 0.5, 0, 0.5019], ["Ca", "1d", 0.5, 0.5, 0.7879], ["Cu", "1a", 0, 0, 0.6932], ["Ga", "1b", 0, 0.5, 0.5887], ["Ga", "1c", 0.5, 0, 0.2129], ["Ga", "1d", 0.5, 0.5, 0.0751]], "relaxed_in": "r²SCAN", "before_relaxation": {"source": "a calculated one from the Alexandria database", "space_group": "Pmm2", "cell": {"a": 4.178, "b": 4.385, "c": 11.352}, "sites": [["Ca", "1a", 0, 0, 0], ["Ca", "1b", 0, 0.5, 0.2922], ["Ca", "1c", 0.5, 0, 0.5041], ["Ca", "1d", 0.5, 0.5, 0.7908], ["Cu", "1a", 0, 0, 0.6981], ["Ga", "1b", 0, 0.5, 0.5894], ["Ga", "1c", 0.5, 0, 0.2149], ["Ga", "1d", 0.5, 0.5, 0.0772]]}}, "notes_on_the_results": {"notes": ["The relaxed crystal is itself among the listed phases, one from Alexandria.", "No moments survive from a start with parallel spins."]}, "run_times": {"relaxation_and_ground_state": ["The learned potential PET-MAD, first guess at the structure, which DFT may not use (8 atoms): 12 s on 4 vCPUs (AMD EPYC).", "r²SCAN single point, 4 runs (8 atoms): from 16 s (168 k-points, light settings) to 37 s (50 k-points, spin-polarised) on 4 vCPUs (AMD EPYC), summing to 1.9 min.", "r²SCAN relaxation, 2 runs (8 atoms): 20 s (432 k-points, 5 steps) and 27 s (196 k-points, 9 steps) on 16 vCPUs (AMD EPYC).", "r²SCAN single point with band energies (8 atoms, 240 k-points, bands at 207 k-points): 15 s on 16 vCPUs (AMD EPYC).", "Together these used 25 vCPU-minutes."]}}